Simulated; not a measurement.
{"series": "Core levels after adsorption of the compounds MF6 on bare Al(111)", "what_changes": "the central atom M", "about": "These values are gathered from the members' own records, and the series may have further members that aren't given here. A pair of members is compared in the methods that have both. The methods disagree on it if two put it in opposite orders, each by more than any stated margin, and it's otherwise too close to tell if one is within that margin. Signs are counted likewise. A percentage is null where the mean size is within the margin. Agreement between methods doesn't show that they're right.", "quantities": [{"quantity": "shift of the named atom's line from the free molecule's, in eV", "methods_and_checks": ["Plane-wave PAW DFT in VASP 6.6.1, as the difference of total energies with and without a core hole, corrected on a surface for the hole's periodic images. Each functional takes the same structure, which r²SCAN+rVV10 in our DFT code relaxed, mostly from a learned potential's proposal. Each element's binding energies are tied to one measured line, so the functionals' agreement on their size shows little, and it's their changes between members that test them. The runs have a frozen core, and on our test molecules r²SCAN's 2p shifts of Al, Si, P and S were on average 6 to 7% larger than all-electron PySCF's, by up to 0.6 eV, and some metals' were off by as large a share or more. A small shift whose initial- and final-state parts nearly cancel can be off by a larger one. A member with unlike atoms of an element gives the sort that its note names. Unless the quantity names an element, that atom can be of another element from one member to the next, as the one that binds comes first. Outside metals each face has its own zero, its vacuum level, so a change of binding energy between faces includes that of their potentials, and spectra wouldn't show it as it stands. Members can differ in their site and coverage, and their own records have the known errors."], "members": [{"member": "MoF6", "note": "3d5/2 of Mo in MoF6, bonded to 6 F; counted from free MoF6's Mo bonded to 6 F; its own record has a doubt; its sort is unchecked against measurements", "r²SCAN": -10.35, "RPBE": -9.64, "PBEsol": -9.47}, {"member": "WF6", "note": "4f7/2 of W in WF6, bonded to 6 F; counted from free WF6's W bonded to 6 F; its own record has a doubt; its sort is unchecked against measurements", "r²SCAN": -8.99, "RPBE": -8.24, "PBEsol": -8.06}], "agreement": {"margin": 0.1, "all methods": {"on_each_member's_sign": {"agree": 2, "disagree": 0}, "on_each_pair's_order": {"agree": 1, "disagree": 0}}, "RPBE against r²SCAN": {"on_each_member's_sign": {"agree": 2, "disagree": 0}, "on_each_pair's_order": {"agree": 1, "disagree": 0}, "mean_difference": 0.73, "mean_absolute_difference_as_percent_of_the_mean_size": 7.5, "mean_absolute_difference_in_changes_between_members_as_percent_of_their_mean_size": 2.9}, "PBEsol against r²SCAN": {"on_each_member's_sign": {"agree": 2, "disagree": 0}, "on_each_pair's_order": {"agree": 1, "disagree": 0}, "mean_difference": 0.905, "mean_absolute_difference_as_percent_of_the_mean_size": 9.4, "mean_absolute_difference_in_changes_between_members_as_percent_of_their_mean_size": 3.7}}}, {"quantity": "F 1s binding energy from the Fermi level, in eV", "methods_and_checks": ["Plane-wave PAW DFT in VASP 6.6.1, as the difference of total energies with and without a core hole, corrected on a surface for the hole's periodic images. Each functional takes the same structure, which r²SCAN+rVV10 in our DFT code relaxed, mostly from a learned potential's proposal. Each element's binding energies are tied to one measured line, so the functionals' agreement on their size shows little, and it's their changes between members that test them. The runs have a frozen core, and on our test molecules r²SCAN's 2p shifts of Al, Si, P and S were on average 6 to 7% larger than all-electron PySCF's, by up to 0.6 eV, and some metals' were off by as large a share or more. A small shift whose initial- and final-state parts nearly cancel can be off by a larger one. A member with unlike atoms of an element gives the sort that its note names. Unless the quantity names an element, that atom can be of another element from one member to the next, as the one that binds comes first. Outside metals each face has its own zero, its vacuum level, so a change of binding energy between faces includes that of their potentials, and spectra wouldn't show it as it stands. Members can differ in their site and coverage, and their own records have the known errors."], "members": [{"member": "MoF6", "note": "1s of F in MoF6, bonded to Mo, and to Al of the surface; its sort is unchecked against measurements", "r²SCAN": 685.31, "RPBE": 685.19, "PBEsol": 685.36}, {"member": "WF6", "note": "1s of F in WF6, bonded to W, and to Al of the surface; its sort is unchecked against measurements", "r²SCAN": 685.57, "RPBE": 685.54, "PBEsol": 685.73}], "agreement": {"margin": 0.1, "all methods": {"on_each_member's_sign": {"agree": 2, "disagree": 0}, "on_each_pair's_order": {"agree": 1, "disagree": 0}}, "RPBE against r²SCAN": {"on_each_member's_sign": {"agree": 2, "disagree": 0}, "on_each_pair's_order": {"agree": 1, "disagree": 0}, "mean_difference": -0.075, "mean_absolute_difference_as_percent_of_the_mean_size": 0.0, "mean_absolute_difference_in_changes_between_members_as_percent_of_their_mean_size": 34.6}, "PBEsol against r²SCAN": {"on_each_member's_sign": {"agree": 2, "disagree": 0}, "on_each_pair's_order": {"agree": 1, "disagree": 0}, "mean_difference": 0.105, "mean_absolute_difference_as_percent_of_the_mean_size": 0.0, "mean_absolute_difference_in_changes_between_members_as_percent_of_their_mean_size": 42.3}}}, {"quantity": "shift from the substrate's own line, of a surface atom that the species has changed, in eV", "methods_and_checks": ["Plane-wave PAW DFT in VASP 6.6.1, as the difference of total energies with and without a core hole, corrected on a surface for the hole's periodic images. Each functional takes the same structure, which r²SCAN+rVV10 in our DFT code relaxed, mostly from a learned potential's proposal. Each element's binding energies are tied to one measured line, so the functionals' agreement on their size shows little, and it's their changes between members that test them. The runs have a frozen core, and on our test molecules r²SCAN's 2p shifts of Al, Si, P and S were on average 6 to 7% larger than all-electron PySCF's, by up to 0.6 eV, and some metals' were off by as large a share or more. A small shift whose initial- and final-state parts nearly cancel can be off by a larger one. A member with unlike atoms of an element gives the sort that its note names. Unless the quantity names an element, that atom can be of another element from one member to the next, as the one that binds comes first. Outside metals each face has its own zero, its vacuum level, so a change of binding energy between faces includes that of their potentials, and spectra wouldn't show it as it stands. Members can differ in their site and coverage, and their own records have the known errors."], "members": [{"member": "MoF6", "note": "2p3/2 of surface Al bonded to 9 Al, and to F of the species; its sort is unchecked against measurements", "r²SCAN": 0.51, "RPBE": 0.53, "PBEsol": 0.52}, {"member": "WF6", "note": "2p3/2 of surface Al bonded to 9 Al, and to F of the species; its sort is unchecked against measurements", "r²SCAN": 0.56, "RPBE": 0.58, "PBEsol": 0.57}], "agreement": {"margin": 0.1, "all methods": {"on_each_member's_sign": {"agree": 2, "disagree": 0}, "on_each_pair's_order": {"agree": 0, "disagree": 0, "too_close_to_tell": 1}}, "RPBE against r²SCAN": {"on_each_member's_sign": {"agree": 2, "disagree": 0}, "on_each_pair's_order": {"agree": 0, "disagree": 0, "too_close_to_tell": 1}, "mean_difference": 0.02, "mean_absolute_difference_as_percent_of_the_mean_size": 3.7, "mean_absolute_difference_in_changes_between_members_as_percent_of_their_mean_size": null}, "PBEsol against r²SCAN": {"on_each_member's_sign": {"agree": 2, "disagree": 0}, "on_each_pair's_order": {"agree": 0, "disagree": 0, "too_close_to_tell": 1}, "mean_difference": 0.01, "mean_absolute_difference_as_percent_of_the_mean_size": 1.9, "mean_absolute_difference_in_changes_between_members_as_percent_of_their_mean_size": null}}}]}